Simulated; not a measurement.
{"formula": "RbLu(SO4)2", "space_group": "P2/c", "property": "phonon spectrum", "method": {"name": "harmonic phonons by finite displacements in r²SCAN", "program": "The DFT code for the forces and phonopy 4.13 for the interpolation, with our own scripts for the force constants and sums", "known_error": "In our tests of r²SCAN on insulators without moments, the highest optical frequency at Γ, without any longitudinal shift, was typically 1.3% from the measured one (91 crystals) and the entropy at 298 K 1.2% (62), with nine in ten within about 6 and 4%, but one soft polar mode was 30% too low."}, "notes": ["The force constants are from frozen waves at 12 distinct wavevectors, on a superlattice that is at least 15 Å across.", "The LO–TO splitting is from Born charges and ε∞ found by perturbation theory with r²SCAN.", "The optical frequencies at Γ are without the shift of the longitudinal modes.", "The sums over the modes are given whether or not the crystal survives to each temperature, and leave out anharmonicity and thermal expansion.", "An instability between the calculated wavevectors could be missed, as could a weak one to a uniform strain.", "The Debye temperature is that of a Debye spectrum with the same mean frequency, and can lie far from the usual one, which rests on the sound waves.", "The dispersion's lines are in the reciprocal axes of the conventional cell, and run from Γ up to the wave that doubles the primitive cell. A point with * is interpolated, which is least sure for the lowest branches, and can make a real mode imaginary. At ζ = 0 the longitudinal modes have their shift for that direction.", "Wavevectors q are in the reciprocal axes of the conventional cell.", "The remaining notes are on the crystal's structure and ground state.", "The gap in r²SCAN is typically 20 to 30% too narrow, by our tests."], "structure": {"cell": {"a": 8.791, "b": 5.081, "c": 7.591, "beta": 95.73}, "sites": [["Rb", "2e", 0, 0.1866, 0.25], ["Lu", "2f", 0.5, 0.1025, 0.25], ["S", "4g", 0.286, 0.3228, 0.8424], ["O", "4g", 0.1441, 0.3166, 0.9234], ["O", "4g", 0.2812, 0.1515, 0.6832], ["O", "4g", 0.3257, 0.4044, 0.2971], ["O", "4g", 0.4191, 0.2077, 0.9597]], "relaxed_in": "r²SCAN", "starting_structure": "a calculated one from the Materials Project"}, "values": {"has_imaginary_modes": false, "highest_frequency_cm-1": 1300, "optical_frequencies_at_gamma_cm-1": [52, 61, 68, 82, 82, 89, 92, 104, 108, 112, 123, 125, 127, 132, 137, 139, 142, 172, 175, 178, 184, 188, 192, 196, 199, 214, 216, 217, 224, 228, 235, 237, 258, 410, 423, 425, 426, 483, 488, 488, 497, 580, 586, 590, 595, 599, 602, 609, 609, 656, 660, 673, 676, 978, 979, 989, 1004, 1030, 1030, 1052, 1064, 1099, 1100, 1106, 1113, 1227, 1251, 1257, 1287], "highest_longitudinal_frequency_at_gamma_cm-1": 1300, "frequencies_at_zone_boundary_cm-1": {"q = (1/2, 0, 0)": [27, 38, 45, 52, 70, 73, 77, 80, 83, 85, 103, 106, 107, 123, 126, 127, 135, 136, 140, 140, 173, 176, 178, 183, 188, 196, 198, 198, 217, 221, 224, 227, 227, 237, 238, 275, 407, 422, 427, 428, 483, 487, 488, 497, 580, 586, 591, 599, 600, 601, 609, 610, 658, 671, 672, 676, 976, 990, 995, 1004, 1030, 1034, 1051, 1064, 1100, 1102, 1107, 1112, 1248, 1262, 1286, 1287], "q = (0, 0, 1/2)": [40, 40, 50, 50, 66, 66, 84, 84, 90, 90, 97, 97, 124, 124, 125, 125, 140, 140, 149, 149, 175, 175, 180, 180, 192, 192, 203, 203, 216, 216, 221, 221, 226, 226, 249, 249, 416, 416, 426, 426, 484, 484, 494, 494, 590, 590, 594, 594, 599, 599, 610, 610, 658, 658, 675, 675, 982, 982, 997, 997, 1040, 1040, 1073, 1073, 1103, 1103, 1111, 1111, 1248, 1248, 1272, 1272], "q = (1/2, 0, 1/2)": [49, 49, 62, 62, 70, 70, 76, 76, 80, 80, 98, 98, 120, 120, 126, 126, 142, 142, 145, 145, 173, 173, 180, 180, 191, 191, 202, 202, 215, 215, 224, 224, 232, 232, 251, 251, 413, 413, 428, 428, 484, 484, 494, 494, 588, 588, 594, 594, 600, 600, 610, 610, 664, 664, 674, 674, 977, 977, 999, 999, 1039, 1039, 1067, 1067, 1104, 1104, 1112, 1112, 1247, 1247, 1280, 1280], "q = (0, 1/2, 0)": [49, 65, 66, 73, 74, 77, 81, 83, 85, 104, 105, 110, 123, 126, 127, 132, 144, 146, 150, 153, 157, 164, 179, 187, 187, 198, 200, 204, 207, 213, 214, 228, 240, 242, 243, 246, 407, 424, 426, 427, 482, 483, 499, 508, 580, 581, 589, 600, 602, 604, 606, 614, 658, 665, 669, 675, 970, 976, 992, 996, 1026, 1032, 1040, 1056, 1111, 1131, 1153, 1233, 1238, 1240, 1248, 1255], "q = (1/2, 1/2, 0)": [52, 62, 65, 67, 74, 77, 85, 89, 91, 104, 107, 107, 118, 121, 124, 133, 142, 150, 151, 156, 159, 166, 181, 184, 186, 200, 201, 202, 202, 210, 216, 227, 239, 240, 243, 247, 406, 422, 427, 429, 484, 485, 497, 507, 580, 581, 590, 601, 602, 604, 607, 612, 660, 667, 669, 670, 971, 973, 995, 995, 1027, 1032, 1040, 1056, 1114, 1140, 1150, 1220, 1239, 1244, 1250, 1251], "q = (0, 1/2, 1/2)": [52, 52, 72, 72, 79, 79, 83, 83, 85, 85, 112, 112, 123, 123, 130, 130, 144, 144, 150, 150, 162, 162, 183, 183, 194, 194, 199, 199, 209, 209, 222, 222, 235, 235, 250, 250, 413, 413, 430, 430, 482, 482, 504, 504, 585, 585, 592, 592, 602, 602, 610, 610, 661, 661, 671, 671, 971, 971, 994, 994, 1028, 1028, 1045, 1045, 1121, 1121, 1194, 1194, 1240, 1240, 1251, 1251], "q = (1/2, 1/2, 1/2)": [55, 55, 72, 72, 77, 77, 84, 84, 91, 91, 113, 113, 118, 118, 131, 131, 145, 145, 149, 149, 163, 163, 181, 181, 192, 192, 200, 200, 209, 209, 222, 222, 234, 234, 250, 250, 413, 413, 430, 430, 484, 484, 502, 502, 585, 585, 592, 592, 603, 603, 609, 609, 663, 663, 669, 669, 970, 970, 995, 995, 1028, 1028, 1044, 1044, 1126, 1126, 1188, 1188, 1243, 1243, 1249, 1249]}, "dispersion_cm-1": {"(ζ, 0, 0)": {"ζ = 0": [0, 0, 0, 52, 61, 68, 82, 82, 89, 92, 108, 112, 121, 123, 126, 127, 132, 137, 139, 142, 172, 175, 178, 184, 188, 196, 196, 199, 216, 217, 224, 227, 228, 235, 237, 275, 410, 423, 425, 426, 483, 488, 488, 497, 580, 586, 591, 599, 600, 602, 609, 609, 656, 672, 673, 676, 979, 989, 995, 1004, 1030, 1034, 1052, 1064, 1100, 1102, 1106, 1113, 1251, 1257, 1286, 1287], "ζ = 1/4*": [17, 24, 34, 49, 66, 71, 77, 82, 86, 90, 108, 109, 113, 125, 125, 126, 133, 137, 140, 141, 173, 176, 178, 183, 188, 196, 197, 199, 217, 219, 224, 227, 227, 236, 238, 275, 409, 422, 427, 427, 483, 488, 488, 497, 580, 586, 591, 599, 600, 602, 609, 610, 657, 672, 672, 676, 977, 990, 995, 1004, 1030, 1034, 1052, 1064, 1100, 1102, 1107, 1113, 1249, 1260, 1286, 1287], "ζ = 1/2": [27, 38, 45, 52, 70, 73, 77, 80, 83, 85, 103, 106, 107, 123, 126, 127, 135, 136, 140, 140, 173, 176, 178, 183, 188, 196, 198, 198, 217, 221, 224, 227, 227, 237, 238, 275, 407, 422, 427, 428, 483, 487, 488, 497, 580, 586, 591, 599, 600, 601, 609, 610, 658, 671, 672, 676, 976, 990, 995, 1004, 1030, 1034, 1051, 1064, 1100, 1102, 1107, 1112, 1248, 1262, 1286, 1287]}, "(0, ζ, 0)": {"ζ = 0": [0, 0, 0, 52, 61, 68, 82, 84, 89, 92, 104, 108, 113, 123, 125, 127, 132, 137, 139, 142, 172, 175, 178, 188, 192, 193, 196, 214, 216, 217, 224, 225, 235, 237, 258, 264, 411, 423, 425, 426, 483, 488, 494, 497, 580, 586, 591, 595, 599, 607, 609, 609, 656, 660, 676, 685, 978, 980, 989, 1004, 1030, 1030, 1053, 1064, 1099, 1100, 1106, 1226, 1227, 1251, 1259, 1287], "ζ = 1/4": [37, 44, 56, 68, 70, 81, 81, 82, 84, 94, 103, 106, 116, 126, 127, 132, 138, 141, 145, 148, 166, 175, 177, 182, 191, 192, 205, 205, 208, 214, 217, 228, 237, 239, 251, 257, 409, 423, 426, 427, 482, 486, 496, 503, 580, 583, 590, 597, 601, 606, 608, 612, 656, 663, 672, 680, 973, 978, 991, 1000, 1028, 1030, 1044, 1061, 1105, 1120, 1130, 1229, 1230, 1246, 1253, 1274], "ζ = 1/2": [49, 65, 66, 73, 74, 77, 81, 83, 85, 104, 105, 110, 123, 126, 127, 132, 144, 146, 150, 153, 157, 164, 179, 187, 187, 198, 200, 204, 207, 213, 214, 228, 240, 242, 243, 246, 407, 424, 426, 427, 482, 483, 499, 508, 580, 581, 589, 600, 602, 604, 606, 614, 658, 665, 669, 675, 970, 976, 992, 996, 1026, 1032, 1040, 1056, 1111, 1131, 1153, 1233, 1238, 1240, 1248, 1255]}, "(0, 0, ζ)": {"ζ = 0": [0, 0, 0, 55, 61, 68, 82, 82, 89, 92, 105, 108, 112, 123, 126, 127, 137, 139, 142, 163, 172, 177, 178, 184, 188, 196, 199, 204, 216, 217, 221, 224, 227, 235, 237, 262, 410, 423, 425, 427, 483, 488, 488, 497, 586, 591, 593, 598, 599, 602, 609, 609, 656, 661, 673, 676, 979, 989, 990, 1004, 1030, 1052, 1064, 1080, 1100, 1103, 1106, 1113, 1246, 1251, 1257, 1287], "ζ = 1/4*": [23, 27, 42, 55, 62, 64, 78, 83, 88, 92, 102, 113, 115, 121, 126, 129, 133, 139, 145, 158, 173, 177, 177, 184, 188, 195, 203, 203, 212, 220, 220, 223, 225, 233, 241, 258, 412, 420, 425, 427, 483, 485, 491, 496, 588, 590, 593, 598, 598, 601, 610, 610, 656, 660, 674, 675, 979, 987, 992, 1002, 1033, 1048, 1068, 1077, 1102, 1105, 1106, 1113, 1247, 1249, 1262, 1282], "ζ = 1/2": [40, 40, 50, 50, 66, 66, 84, 84, 90, 90, 97, 97, 124, 124, 125, 125, 140, 140, 149, 149, 175, 175, 180, 180, 192, 192, 203, 203, 216, 216, 221, 221, 226, 226, 249, 249, 416, 416, 426, 426, 484, 484, 494, 494, 590, 590, 594, 594, 599, 599, 610, 610, 658, 658, 675, 675, 982, 982, 997, 997, 1040, 1040, 1073, 1073, 1103, 1103, 1111, 1111, 1248, 1248, 1272, 1272]}}, "density_of_states": {"bin_width_cm-1": 100, "percent_of_modes": [14, 22, 13, 0, 10, 7, 11, 0, 0, 5, 6, 5, 6]}, "mean_frequency_cm-1": 473, "mean_frequency_by_element_cm-1": {"Rb": 78, "Lu": 130, "S": 690, "O": 512}, "debye_temperature_of_the_mean_frequency_K": 908, "widest_gap_cm-1": 285, "branch_groups": [{"branches": 36, "range_cm-1": [0, 275], "kinetic_energy_percent": {"O": 56, "Rb": 17, "Lu": 17, "S": 11}}, {"branches": 4, "range_cm-1": [406, 431], "kinetic_energy_percent": {"O": 99}}, {"branches": 4, "range_cm-1": [481, 508], "kinetic_energy_percent": {"O": 98}}, {"branches": 8, "range_cm-1": [580, 614], "kinetic_energy_percent": {"O": 78, "S": 22}}, {"branches": 4, "range_cm-1": [656, 685], "kinetic_energy_percent": {"O": 75, "S": 25}}, {"branches": 4, "range_cm-1": [970, 1005], "kinetic_energy_percent": {"O": 87, "S": 13}}, {"branches": 4, "range_cm-1": [1026, 1084], "kinetic_energy_percent": {"O": 70, "S": 30}}, {"branches": 8, "range_cm-1": [1099, 1300], "kinetic_energy_percent": {"O": 57, "S": 43}}], "zero_point_energy_meV_per_atom": 88.1, "vibrational_free_energy_meV_per_atom": {"50 K": 88, "100 K": 85, "200 K": 74, "298 K": 56, "600 K": -31, "1000 K": -197}, "vibrational_entropy_J_per_K_mol_atoms": {"50 K": 2.3, "100 K": 6.8, "200 K": 14.5, "298 K": 20.5, "600 K": 33.9, "1000 K": 45.5}, "isochoric_heat_capacity_J_per_K_mol_atoms": {"50 K": 4.3, "100 K": 8.8, "200 K": 13.6, "298 K": 16.6, "600 K": 21.5, "1000 K": 23.5}, "isochoric_specific_heat_at_298_K_J_per_g_K": 0.441, "mean_on_site_force_constant_N_per_m": {"Rb": 34, "Lu": 236, "S": 1254, "O": 369}, "rms_displacement_along_one_axis_at_298_K_Å": {"Rb": 0.136, "Lu": 0.082, "S": 0.085, "O": 0.113}, "rms_displacement_along_one_axis_at_0_K_Å": {"Rb": 0.053, "Lu": 0.032, "S": 0.042, "O": 0.062}, "rms_displacement_by_axis_at_298_K_Å": {"Rb": {"a": 0.117, "b": 0.123, "c": 0.161}, "Lu": {"a": 0.087, "b": 0.075, "c": 0.082}, "S": {"a": 0.083, "b": 0.079, "c": 0.093}, "O": {"a": 0.11, "b": 0.11, "c": 0.119}}}, "ground_state": {"method": "r²SCAN", "program": "dft", "energy_above_hull_meV_per_atom": 0, "magnetic_order": "none"}, "notes_on_the_results": {"notes": ["The zone's boundary is listed only where a wave doubles the cell. The softest mode there has 55% of its kinetic energy on Lu, 30% on O and 15% on S, and moves the atoms mostly along c."]}, "run_times": {"this_property": ["r²SCAN single point, 39 runs (24 atoms, 32 k-points): 27 to 57 s each on 4 vCPUs (AMD EPYC), summing to 20 min.", "r²SCAN single point, 201 runs: from 11 s (48 atoms, 16 k-points) to 75 s (96 atoms, 8 k-points) on 16 vCPUs, summing to 82 min.", "r²SCAN DFPT permittivity and Born charges with their ground state (24 atoms, 32 k-points, further k-points of its own for the field's response): 19 s on 16 vCPUs (AMD EPYC).", "phonopy, phonon spectrum and thermal properties from given force constants (24 atoms): 7 s on 4 vCPUs (AMD EPYC).", "phonopy, phonon density of states from given force constants (24 atoms): 4 s on 4 vCPUs (AMD EPYC).", "phonopy, phonon dispersion from given force constants (24 atoms): 2 s on 4 vCPUs (AMD EPYC).", "Together these used 23 vCPU-hours."]}}